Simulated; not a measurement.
{"film": "amorphous Ga–Zn oxide (Ga:Zn = 1:2)", "defect": "an oxygen vacancy", "series": "Oxygen vacancies in amorphous Ga–Zn oxide (Ga:Zn = 1:2), from site to site", "method": "Plane-wave PAW DFT in our DFT code, at the one k-point (¼, ¼, ¼) and at the film's own fixed lattice. r²SCAN found the structures, with the middle of a smooth cutoff at 330 eV in the searches and then at 540 eV. HSE06, DD-PBE0 and HISS are single points at those structures, at 510 eV. DD-PBE0 has 1/ε∞ = 0.302 of exact exchange, by the film's calculated ε∞, and HISS is a double range-separated hybrid. An even number of electrons was relaxed without spin, and then tested for a lower magnetic state in r²SCAN, but in the hybrids only at saddles with a narrow gap. \"HSE06, relaxed\" is no single point, but has each structure converged again in HSE06. At each charge DFT relaxed starting structures about the site, and for a full shell that stayed there a learned potential proposed more. The lowest form at the site was taken, which needn't be the lowest in the cell. Where hops were searched, it then settled, step by step, into any lower minimum that it reaches with its electrons kept, either over less than 0.2 eV or, if that minimum is no hop away, by a way no higher than its lowest hop. Values are for the settled form unless they say otherwise. A vacancy lies at that O site of the perfect film which is left over when all O are matched to those by the least movement, so it can move while trapped electrons stay on some of the same metals. An ionised one often settles at another site, and its main level then includes that move. Annealing, which wasn't done, would let an ionised one find lower sites and the glass close up further about it, and so raise its levels. A formation energy has the Fermi level at the conduction edge, counts O from ½O₂ and H from ½H₂ at rest, and has Kumagai and Oba's correction for a charge's images. A level (q/q′) is the Fermi level at which those charges tie. Levels are counted from the same method's conduction edge in the perfect cell, with its atoms at rest, so a negative one is in the gap and a positive one in the band. That edge is at Γ, from a 2×2×2 mesh. Electrons that spread over more than a quarter of the atoms are the band's, and give no value. Atoms' shares and charges, lengths and harmonic wavenumbers are r²SCAN's. A free energy adds the ideal gas and three modes for each atom that comes or goes, and no other change in the film's vibrations or edges. To see whether the glass itself had relaxed, each full shell's form was undone, with any missing O put back in the best of up to 25 holes. A form one hop away wasn't, and may include such a gain. It's the end of one of the lowest few hops, and others may end lower. In, Ga and Zn count as bonded to O within 2.65, 2.35 and 2.5 Å, and to H within 2.45, 2.2 and 2.25. A bond to O is broken or made if it passes that by 0.15 Å on both sides. Coordinates are in Å from the O, the vacant site, the H or the middle of two H.", "film's_making": "The film is modelled by 7 cubic, periodic and stoichiometric cells of 156 atoms, with no surface and no hydrogen of their own. A learned potential cooled each from a melt, at 30 K/ps from 1,900 to 700 K, at no pressure. Most compositions were cooled more slowly, but those like this one then tend to crystallise. 1 more of this film's cells was dropped for beginning to crystallise. r²SCAN relaxed the cells to zero pressure, though a cube keeps a shear stress of about 1 GPa, and aged them: it put a vacancy (neutral, and +2) or a proton at each O, or a hydride beside each metal atom, relaxed, undid that and relaxed again, and kept any form that was over 0.04 eV lower with no O–O or metal–metal bond. A wider search can still find lower ones. A sputtered or ALD film isn't made so, and its structure may differ.", "known_errors": "At 34 sites r²SCAN's search was repeated with twice the effort and another seed. Of their 60 forms, 49 kept their energy within 0.05 eV. Seven came out lower, by up to 0.4 eV (about 30% of r²SCAN's gap), and four higher, by up to 0.75. Forms in five compositions were relaxed again in cells eight times as large, in r²SCAN at the lower cutoff and with no new search. Some bare vacancies then gave their electrons to the band, and fell by 0.4 to 1.5 eV (30% of r²SCAN's gap or more), so the small cell can hold forms that a film wouldn't. They were all three neutral ones whose filled level lay within 0.3 eV of the conduction edge, three of 13 from there to 0.7, and seven of nine at +1 within 0.6, but none of 13 deeper forms. With electrons kept at the defect, 39 levels moved by 0.05 eV (root mean square; 4% of that gap), and 81 formation energies by 0.06, but 20 others, in which more than five atoms move over 0.5 Å, by 0.18 (15%). At the same structures, 16 r²SCAN levels differed in VASP by 0.04 eV, and 40 formation energies by 0.07 (root mean squares; 3 and 5% of the gap). From each method's conduction edge, 29 levels lay on average 0.57 eV higher in r²SCAN than in the RPA with G₀W₀'s edge, and 0.40 higher in HSE06 (19 and 14% of G₀W₀'s gap). DD-PBE0's and HISS's differed from the RPA's by 2 and 5% of it (root mean squares), though their gaps are 17% wider. Where the ionised vacancy barely stays at its site, how far it settles depends on the search. ", "lab_check": "We found no measured thermodynamic level or formation energy of this defect in an amorphous film, so those and their trends with composition are unchecked. In crystalline ZnO, each method makes the vacancy deep, with no stable +1 charge, as is observed. Its filled level's depth there was 32% (1.0 eV) less than its absorption peak's energy in HSE06, which misses our bar of 0.8 eV, and 9 to 11% less in DD-PBE0 and HISS. With no bar set, 53 neutral vacancies' filled levels in amorphous InGaZnO₄ were compared with the mean optical depths of states in two sorts of transistor, which were put down to vacancies only by comparison with DFT. On average HSE06's were 17 and 31% too shallow, DD-PBE0's 36 and 13% too deep, and HISS's within 15%. HSE06's gap of amorphous InGaZnO₄ is 21% under measured ones, and DD-PBE0's and HISS's are 8 to 9% over.", "cell": {"atoms": "Ga24 Zn48 O84", "side_Å": 12.67, "film's_density_g/cm³": 5.14}, "site": "cell 5, site 113 (GaZn2), an O that was chosen at random, apart from its cell's others", "that_O_in_the_perfect_film": {"its_metals_(and_how_many_O_each_has)": "Ga at 1.77 Å (4 O), Zn at 1.90 Å (4 O), Zn at 1.96 Å (4 O)", "Bader_charge_e": -1.3, "electron's_potential_energy_over_the_mean_at_O_eV": 0.59, "atoms_within_3.5_Å_xyz": "O 0.00 0.00 0.00; Ga -0.45 -0.85 -1.48; Zn -0.76 1.15 1.31; Zn 1.72 0.93 0.04; O 0.77 2.39 0.85; O -1.86 -2.01 -0.92; O 0.63 -2.48 1.42; O -1.42 0.29 -2.58; O 2.45 -0.17 1.66; O -0.16 -0.01 3.04; Ga 1.21 -1.20 2.55; O -3.06 0.73 -0.13; O 0.70 -1.91 -2.44; O 3.00 -0.02 -1.09; Zn -1.07 -2.98 0.70; O 0.95 2.61 -2.02"}, "cell's_gap_eV": {"r²SCAN": 1.56, "HSE06": 2.77, "DD-PBE0": 3.98, "HISS": 3.66, "HSE06, relaxed": 2.79}, "calculated_static_permittivity_in_the_correction": 10.6, "charges": [{"charge": "+2", "starting_structures": "28, of which 2 went to another place or bonding", "has_settled_at_another_O_site": {"its_metals_(and_how_many_O_each_has)": "Ga at 1.80 Å (4 O), Zn at 1.91 Å (4 O), Zn at 1.92 Å (4 O)", "Bader_charge_e": -1.32, "electron's_potential_energy_over_the_mean_at_O_eV": 0.7}, "from_the_chosen_site_Å": 2.92, "film's_change": {"furthest_move": "O by 2.67 Å", "move_over_0.5_Å": "1 O, 1 Ga and 3 Zn", "bonds_broken": "1 Ga–O and 4 Zn–O", "bonds_made": "2 Ga–O and 5 Zn–O"}, "atoms_within_3.5_Å_xyz": "Zn 1.16 -1.77 -0.89; O -2.35 -0.30 0.92; Zn -2.19 -0.92 -0.94; O -0.55 2.28 -1.28; O -0.75 -2.12 -1.48; O 1.19 0.19 2.59; Ga 1.24 1.93 1.77; O 0.85 -2.72 0.73; O 2.44 -0.61 -1.57; Zn 1.09 -1.75 2.33; Zn 2.70 1.20 -1.08; O -0.55 2.56 1.77; O 1.99 2.52 0.22; Zn -2.17 1.45 2.04; Ga -1.04 1.60 -2.85", "formation_energy_eV": {"r²SCAN": 3.32, "HSE06": 3.7, "DD-PBE0": 4.79, "HISS": 4.8, "HSE06, relaxed": 3.72}, "of_which_the_images'_correction_in_r²SCAN_eV": 0.45, "a_lower_form_one_hop_away": {"hop": "the vacancy moves", "barrier_in_r²SCAN_eV": 0.27, "formation_energy_eV": {"r²SCAN": 2.91, "HSE06": 3.21, "DD-PBE0": 4.31, "HISS": 4.28, "HSE06, relaxed": 3.23}}, "formation_energy_at_the_chosen_site,_before_it_settles_eV": {"r²SCAN": 4.37, "HSE06": 4.84, "DD-PBE0": 5.99, "HISS": 6.08, "HSE06, relaxed": 4.85}}, {"charge": "+1", "starting_structures": "4, of which 1 gave electrons to the conduction band", "trapped_electrons": {"of_the_highest_filled_level": "Ga with 3 O has 31% (and gains 0.53 e), Zn with 4 O has 12% (and gains 0.13 e)", "closest_of_those_metals": "Ga–Zn at 2.87 Å, against 3.19 in the perfect film"}, "film's_change": {"furthest_move": "O by 0.48 Å", "bonds_made": "1 Zn–O"}, "trapped_electrons'_Kohn–Sham_level_eV": {"r²SCAN": -1.29, "HSE06": -2.06, "DD-PBE0": -3.17, "HISS": -2.73, "HSE06, relaxed": -2.01}, "formation_energy_eV": {"r²SCAN": 4.16, "HSE06": 4.34, "DD-PBE0": 4.96, "HISS": 5.14, "HSE06, relaxed": 4.34}, "of_which_the_images'_correction_in_r²SCAN_eV": 0.16}, {"charge": "0", "starting_structures": "33", "trapped_electrons": {"of_the_highest_filled_level": "Ga with 3 O has 24% (and gains 0.77 e), Zn with 3 O has 16% (and gains 0.34 e), Zn with 4 O has 5% (and gains 0.10 e)", "closest_of_those_metals": "Ga–Zn at 2.46 Å, against 3.19 in the perfect film"}, "film's_change": {"furthest_move": "Zn by 0.43 Å"}, "atoms_within_3.5_Å_xyz": "Ga -0.24 -0.73 -1.29; Zn 1.40 0.65 -0.08; Zn -0.90 1.13 1.30; O 0.61 2.26 0.76; O -1.75 -1.94 -0.87; O 0.60 -2.38 1.26; O 2.37 -0.15 1.59; O -1.36 0.27 -2.51; O -2.83 0.78 -0.03; O -0.22 -0.02 2.94; Ga 1.19 -1.22 2.52; O 0.74 -1.93 -2.39; O 2.98 -0.01 -1.12; Zn -1.12 -3.05 0.71; Ga -3.22 -0.78 -0.98; O 0.95 2.63 -2.08", "trapped_electrons'_Kohn–Sham_level_eV": {"r²SCAN": -1.04, "HSE06": -1.79, "DD-PBE0": -2.86, "HISS": -2.35, "HSE06, relaxed": -1.78}, "formation_energy_eV": {"r²SCAN": 3.44, "HSE06": 3.26, "DD-PBE0": 3.37, "HISS": 3.7, "HSE06, relaxed": 3.26}}], "level_(+2/0)_from_the_conduction_edge_eV": {"r²SCAN": 0.06, "HSE06": -0.22, "DD-PBE0": -0.71, "HISS": -0.55, "HSE06, relaxed": -0.23}, "that_level_with_the_lower_forms_one_hop_away_eV": {"r²SCAN": 0.26, "HSE06": 0.03, "DD-PBE0": -0.47, "HISS": -0.29, "HSE06, relaxed": 0.02}, "stable_charge_at_the_conduction_edge,_before_any_hop": {"r²SCAN": "+2", "HSE06": "0", "DD-PBE0": "0", "HISS": "0", "HSE06, relaxed": "0"}, "those_methods_agree_on_it": false, "levels_with_every_charge_at_the_chosen_site_eV": {"(+2/0)": {"r²SCAN": -0.47, "HSE06": -0.79, "DD-PBE0": -1.31, "HISS": -1.19, "HSE06, relaxed": -0.8}, "(+2/+1)": {"r²SCAN": -0.21, "HSE06": -0.5, "DD-PBE0": -1.04, "HISS": -0.94, "HSE06, relaxed": -0.51}, "(+1/0)": {"r²SCAN": -0.72, "HSE06": -1.07, "DD-PBE0": -1.59, "HISS": -1.44, "HSE06, relaxed": -1.08}}, "correlation_energy_U_there,_the_second_electron's_level_less_the_first's_eV": {"r²SCAN": -0.51, "HSE06": -0.57, "DD-PBE0": -0.55, "HISS": -0.5, "HSE06, relaxed": -0.57}, "notes": ["In HSE06 and relaxed HSE06, the other charge is the stable one after that hop."], "note_on_the_runs": "A run of rough relaxations has up to four, with the time of all and the steps of the longest.", "run_times": ["rough r²SCAN relaxations of a search, in our DFT code, 36 runs (155 to 156 atoms): 55 to 1,900 s each on 4 vCPUs (AMD EPYC, Intel Xeon).", "relaxations with a learned potential, and not DFT, 2 runs (155 atoms): 5 to 7 s each on one shared H100.", "r²SCAN relaxation and single point, in our DFT code, 5 runs (155 to 156 atoms): 117 to 504 s each on 8 vCPUs (AMD EPYC, Intel Xeon).", "single points in HSE06, DD-PBE0, HISS, with the search for lower states, in our DFT code, 5 runs (155 to 156 atoms): 38 to 116 s each on one H100.", "HSE06 relaxation and single point, in our DFT code, 5 runs (155 to 156 atoms): 21 to 54 s each on one H100.", "the molecule O₂ in each method, in our DFT code (2 atoms): 43 s on one H200.", "r²SCAN force constants by finite differences, in our DFT code (156 atoms): 205 s on 8 vCPUs (AMD EPYC).", "single points in r²SCAN, HSE06, DD-PBE0, HISS, with the search for lower states, in our DFT code (156 atoms): 116 s on one H100.", "single points in HSE06, with the search for lower states, in our DFT code (156 atoms): 42 s on one H100."]}